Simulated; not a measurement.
{"material": "amorphous Al₄₈Ge₄₀Zr₁₂ oxide", "family": "optical oxide films and glasses", "design": {"base": "Al", "second": "Zr", "second_percent": 12, "third": "Ge", "third_percent": 40, "fourth": null, "fourth_percent": 0}, "nominal_atomic_percent": {"Al": 17.39, "Ge": 14.49, "O": 63.77, "Zr": 4.35}, "method": "One cell of this glass, which learned potentials quenched from the melt and DFT then relaxed. One cell's values scatter about the glass's. Springs kept the hot anions from pairing. So fast a quench leaves more disorder than a real glass has, and the composition may really crystallise or unmix. VASP then calculated the cells in r²SCAN+rVV10 at one k-point, without spin. A learned potential proposes how the ions follow a strain or a field, and directions in which it slides are pinned. That can leave one cell's modulus a fifth too high. The moduli are Voigt's averages, an upper bound. Neighbours are counted within 1.32 times the cation's usual distance to its three nearest anions, and their means are over the cations. The mean bond length averages each kind of bond's median. The formation energy is from the elements' crystals and molecules, with no correction. The electrons' responses are plain r²SCAN's. The spectrum is of independent electrons on a finer mesh, with the empty bands raised by HSE06's shift. Tauc's line is fitted where α is 30,000 to 200,000 per cm, and no gap is given where it ends well below the cells' lowest transitions. The index is at 633 nm, from ε∞ in a finite field, with that spectrum's dispersion.", "check_against_measurements": {"summary": "Against measurements on dense films and bulk glasses of oxides and oxynitrides, this method's mean error, and its root-mean-square error in a change, were: density 1% low and 5% (45 cases); Young's modulus 18% low and 21% (29 cases); index 1% high and 3% (34 cases); dielectric constant κ 3% low and 37% (76 cases); Tauc gap 13% low and 23% (31 cases, and 1 with no value). Over amorphous materials of all sorts, they were 1% high and 2% for 50 bond lengths, and 1% high and 13% for 53 coordination numbers. No formation energy or thermal conductivity was compared.", "properties": {"density": {"bar": "met", "least_change_taken_as_resolved": "12%"}, "Young's modulus": {"bar": "missed, with an error in a change of 21% (23% among films), against a bar of 11% and 64% for predicting no change", "least_change_taken_as_resolved": "26%"}, "refractive index": {"bar": "missed, with an error in a change of 4.1% among films, against a bar of 3.5% and 19% for predicting no change", "least_change_taken_as_resolved": "7%"}, "dielectric constant κ": {"bar": "missed, with an error in a change of 37% (45% among films), against a bar of 15% and 90% for predicting no change", "least_change_taken_as_resolved": "57%"}, "Tauc gap": {"bar": "missed, with an error in a change of 23%, against a bar of 9% and 39% for predicting no change", "least_change_taken_as_resolved": "26%"}, "mean bond length": {"bar": "missed, with an error in a change of 2.7% among films, against a bar of 2% and 22% for predicting no change", "least_change_taken_as_resolved": "4%"}, "mean coordination number": {"bar": "missed, with an error in a change of 13% (15% among films), against a bar of 10% and 69% for predicting no change", "least_change_taken_as_resolved": "17%"}}}, "atoms_in_the_cell": {"Al": 18, "Ge": 14, "O": 65, "Zr": 5}, "density_g_per_cm3": 4.056, "youngs_modulus_gpa": 114.651, "mean_coordination": 4.838, "mean_bond_length_angstrom": 1.864, "formation_energy_ev_per_atom": -2.69, "static_dielectric_constant": 9.08, "refractive_index": 1.784, "tauc_gap_ev": 5.252, "bulk_modulus_gpa": 85.771, "shear_modulus_gpa": 44.883, "electronic_dielectric_constant": 3.115, "hse06_gap_between_levels_at_gamma_ev": 4.91, "failures": [], "structure_from_the_learned_potential": {"cubic_cell_side_angstrom": 10.729, "positions_angstrom": {"Al": [[4.927, 1.199, 3.635], [9.933, 6.329, 9.13], [2.988, 6.554, 6.236], [1.095, 3.921, 9.678], [3.18, 0.391, 0.962], [3.516, 8.015, 10.306], [8.967, 1.813, 1.272], [8.217, 4.479, 0.013], [10.468, 4.945, 1.497], [6.875, 4.031, 8.322], [6.136, 2.929, 1.684], [1.801, 6.722, 8.61], [4.084, 4.214, 4.02], [3.284, 9.711, 3.519], [3.801, 3.75, 7.243], [2.479, 1.352, 5.426], [10.613, 6.238, 6.136], [2.493, 5.699, 1.139]], "Ge": [[5.845, 6.02, 0.259], [6.566, 9.512, 7.348], [7.422, 10.295, 4.334], [10.579, 9.333, 9.678], [7.833, 10.277, 10.034], [0.43, 10.226, 1.93], [0.669, 7.56, 3.333], [1.983, 3.067, 2.65], [7.589, 6.641, 6.727], [3.909, 6.963, 3.487], [10.079, 1.159, 5.071], [3.509, 9.302, 7.29], [4.278, 3.423, 10.067], [9.644, 4.12, 4.09]], "O": [[3.303, 5.418, 7.522], [9.055, 10.483, 4.906], [2.84, 0.656, 9.911], [4.334, 5.003, 0.12], [3.734, 9.398, 0.597], [10.428, 8.87, 2.705], [7.701, 10.593, 8.251], [7.446, 2.529, 7.156], [8.766, 1.001, 10.363], [2.109, 10.403, 2.383], [2.372, 10.582, 6.923], [2.303, 8.158, 3.815], [10.476, 7.161, 4.7], [0.931, 6.347, 2.077], [2.888, 8.326, 8.637], [6.891, 5.061, 6.899], [0.223, 2.509, 9.146], [6.925, 7.854, 7.807], [0.255, 7.753, 9.081], [4.578, 0.188, 2.256], [1.366, 6.883, 6.827], [5.236, 2.931, 3.246], [4.701, 8.564, 3.465], [9.433, 5.793, 10.717], [0.603, 5.3, 8.733], [9.268, 6.481, 7.412], [2.707, 2.358, 6.902], [4.816, 3.658, 5.706], [6.817, 4.562, 1.294], [10.699, 10.683, 8.599], [7.147, 9.561, 2.82], [10.183, 0.881, 2.082], [0.355, 3.732, 2.942], [10.326, 4.606, 5.596], [3.727, 0.32, 4.653], [9.387, 3.49, 0.949], [2.398, 6.65, 10.309], [5.151, 3.466, 8.487], [6.641, 9.449, 5.643], [2.793, 2.785, 4.242], [3.06, 4.47, 2.442], [9.257, 5.404, 2.826], [7.687, 4.374, 4.311], [5.086, 2.34, 0.378], [7.634, 7.021, 5.037], [2.72, 3.294, 9.263], [8.303, 3.479, 9.241], [5.0, 10.054, 7.867], [6.627, 7.076, 1.581], [3.668, 6.902, 1.768], [6.463, 1.098, 4.567], [7.391, 1.817, 1.922], [8.928, 8.931, 10.184], [2.383, 1.983, 1.388], [0.851, 9.703, 0.299], [5.306, 5.691, 3.629], [3.139, 5.793, 4.666], [1.233, 4.458, 0.577], [6.349, 10.151, 0.055], [5.223, 7.572, 10.374], [6.892, 5.37, 9.686], [3.862, 8.069, 6.127], [10.201, 1.663, 6.733], [9.082, 2.428, 4.353], [0.975, 0.896, 4.62]], "Zr": [[1.766, 1.204, 8.475], [7.301, 6.122, 3.301], [6.749, 3.036, 5.386], [9.148, 1.781, 8.376], [5.596, 8.993, 1.485]]}}, "structure_relaxed_by_dft": {"cubic_cell_side_angstrom": 10.708, "positions_angstrom": {"Al": [[4.657, 1.36, 3.713], [9.898, 6.312, 9.116], [3.004, 6.491, 6.244], [1.102, 3.905, 9.657], [3.167, 0.384, 0.956], [3.505, 8.023, 10.287], [8.982, 1.82, 1.26], [8.206, 4.474, 0.015], [10.475, 4.941, 1.491], [6.865, 4.026, 8.289], [6.166, 2.907, 1.692], [1.775, 6.741, 8.623], [4.147, 4.253, 3.99], [3.322, 9.707, 3.47], [3.797, 3.693, 7.219], [2.433, 1.183, 5.48], [10.607, 6.218, 6.155], [2.525, 5.668, 1.136]], "Ge": [[5.825, 6.006, 0.25], [6.525, 9.529, 7.295], [7.302, 10.355, 4.29], [10.524, 9.318, 9.671], [7.782, 10.292, 10.008], [0.417, 10.196, 1.947], [0.69, 7.53, 3.331], [2.003, 2.996, 2.621], [7.564, 6.652, 6.713], [3.915, 6.971, 3.497], [10.028, 1.159, 5.062], [3.483, 9.272, 7.243], [4.279, 3.379, 10.045], [9.638, 4.126, 4.097]], "O": [[3.325, 5.358, 7.515], [8.936, 10.513, 4.912], [2.851, 0.608, 9.872], [4.309, 4.969, 0.116], [3.724, 9.37, 0.65], [10.395, 8.829, 2.714], [7.664, 10.604, 8.215], [7.456, 2.544, 7.112], [8.754, 1.014, 10.338], [2.092, 10.399, 2.389], [2.289, 10.525, 6.906], [2.332, 8.14, 3.779], [10.491, 7.128, 4.709], [0.964, 6.323, 2.071], [2.874, 8.322, 8.623], [6.848, 5.075, 6.874], [0.215, 2.503, 9.137], [6.914, 7.881, 7.788], [0.229, 7.741, 9.062], [4.494, 0.264, 2.323], [1.389, 6.858, 6.831], [5.308, 3.016, 3.24], [4.728, 8.561, 3.434], [9.421, 5.791, 0.003], [0.601, 5.295, 8.73], [9.243, 6.456, 7.407], [2.692, 2.317, 6.854], [4.795, 3.642, 5.677], [6.817, 4.552, 1.278], [10.657, 10.659, 8.583], [7.143, 9.562, 2.779], [10.17, 0.888, 2.096], [0.402, 3.703, 2.981], [10.329, 4.585, 5.616], [3.706, 0.183, 4.748], [9.402, 3.494, 0.945], [2.396, 6.655, 10.306], [5.154, 3.418, 8.463], [6.557, 9.443, 5.588], [2.997, 2.51, 4.098], [3.058, 4.425, 2.466], [9.282, 5.41, 2.817], [7.7, 4.419, 4.308], [5.099, 2.321, 0.397], [7.66, 7.057, 5.029], [2.718, 3.255, 9.23], [8.289, 3.48, 9.222], [4.952, 10.063, 7.826], [6.635, 7.074, 1.556], [3.714, 6.84, 1.772], [6.308, 1.143, 4.555], [7.424, 1.806, 1.932], [8.864, 8.929, 10.17], [2.338, 1.977, 1.286], [0.831, 9.67, 0.311], [5.335, 5.72, 3.658], [3.141, 5.756, 4.658], [1.26, 4.439, 0.578], [6.279, 10.181, 0.024], [5.203, 7.56, 10.345], [6.878, 5.365, 9.651], [3.873, 8.006, 6.121], [10.231, 1.665, 6.722], [9.035, 2.444, 4.356], [0.944, 0.9, 4.583]], "Zr": [[1.742, 1.198, 8.472], [7.331, 6.163, 3.292], [6.745, 3.046, 5.335], [9.116, 1.785, 8.334], [5.615, 8.985, 1.478]]}}, "run_times": ["melt and quench on the learned potential PET-MAD-S 1.6 (with VASP's single points, to correct its pressure), 2 runs (102 atoms): 3,239 to 5,286 s each on 4 vCPUs (AMD EPYC, Intel Xeon).", "r²SCAN+rVV10 relaxation in VASP, 6 runs (97 to 102 atoms): 361 to 1,007 s each on 16 vCPUs (AMD EPYC, Intel Xeon).", "r²SCAN response to a field in VASP, 4 runs (97 to 102 atoms): 845 to 1,691 s each on 16 vCPUs (AMD EPYC, Intel Xeon).", "r²SCAN+rVV10 force constants in VASP, 4 runs (97 to 102 atoms): 669 to 1,061 s each on 16 vCPUs (AMD EPYC, Intel Xeon).", "r²SCAN+rVV10 elastic constants in VASP, 6 runs (97 to 102 atoms): 1,108 to 1,822 s each on 16 vCPUs (AMD EPYC, Intel Xeon).", "HSE06 levels in VASP, 4 runs (97 to 102 atoms): 188 to 318 s each on 16 vCPUs (AMD EPYC).", "r²SCAN optical spectrum in VASP, 4 runs (97 to 102 atoms): 553 to 968 s each on 16 vCPUs (AMD EPYC).", "melt and quench on the learned potential PET-MAD-S 1.6, 4 runs (97 to 102 atoms): 5,227 to 5,535 s each on 4 vCPUs (AMD EPYC)."]}